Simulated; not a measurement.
{"reaction": "ZnEt2(py) → ZnEt2 + pyridine", "what": "Loss of py from diethyl(pyridine)zinc as a neutral molecule, in the gas", "ligands": {"Et": "ethyl", "py": "pyridine"}, "about": "Each species is calculated as one uncharged molecule in vacuum, in its lowest form found, whatever its form in a real solid, liquid or vapour. Molecules are chosen to fill series, and some have never been made.", "series": ["Loss of L from ZnEt2L as a neutral molecule, in the gas", "Loss of py from Zn(py)Z2 as a neutral molecule, in the gas"], "method": {"program": "The DFT code, in Gaussian basis sets, with all electrons and scalar relativity (X2C).", "structures": "Shapes, conformers and spins were searched with the learned potential OrbMol-v2. The lowest few of each spin were then relaxed in PBE0-D3(BJ), which also gave the harmonic vibrations. That used x2c-TZVPPall on C and H, and the energies' basis on other atoms.", "energies": "Single points on those structures, each with a search for lower electronic states, in x2c-TZVPPall (quadruple zeta from K on) with added diffuse functions, and with no counterpoise correction. Open shells are unrestricted, and so is a singlet where that lowers it. Each species has the spin that is lowest in ωB97M-V, which is the main method. ωB97M(2) is a double hybrid.", "CCSD(T)": "On restricted Hartree–Fock orbitals, in x2c-TZVPPall, plus MP2's change on going to x2c-QZVPPall with added diffuse functions. Hf to Hg instead have cc-pwCVTZ-PP and cc-pwCVQZ-PP, with core potentials. The valence is correlated, with any shells just under it, and the rest is frozen. It isn't extrapolated to a complete basis.", "thermal_terms": "An ideal gas at 1 bar, of rigid rotors with PBE0-D3(BJ)'s unscaled harmonic vibrations. The entropy of modes under about 100 cm⁻¹ is damped by Grimme's formula. Only one conformer counts, so entropies and free energies of floppy molecules are rough. All the methods share these terms, and the spin–orbit shift.", "charges_and_bond_orders": "Intrinsic charges and spin populations come from the DFT code's own form of intrinsic atomic orbitals, and bond orders are Wiberg–Mayer indices in similar orbitals.", "spin_orbit_coupling": "Only degenerate radicals' first-order lowering is counted, from their PBE0 orbitals, or for a free atom from the DFT code's built-in PBE atom."}, "check_against_measurements": "This reaction counts as unchecked, as the check had too few cases like it. On 25 measured binding enthalpies of neutral ligands (mostly CO on transition metals, and amines and ethers on group 13), ωB97M-V is off by a mean of 13 kJ/mol (12%), and misses the marks that were set beforehand.", "check_of_the_search": "Of 139 random reactions that were searched again, with 2.5 times the effort and other random starts, 0 of 263 species and 2 of 32 saddles came out over 4 kJ/mol lower. The largest fall in a barrier was 41 kJ/mol (13%). The reaction enthalpies moved by a mean of 0.1 kJ/mol (0.04%). That leaves out 1 whose repeat hadn't ended.", "products_less_reactants": {"enthalpy_at_298_K_kJ_per_mol": {"ωB97M-V": 41.8, "PBE0-D3(BJ)": 40.0, "r²SCAN-D4": 42.0, "ωB97M(2)": 43.6, "CCSD(T)": 46.5}, "agreement": "The 5 values agree on its sign. They span 7 kJ/mol, or 16% of ωB97M-V's.", "its_parts_kJ_per_mol": {"ωB97M-V electronic energy": 47.0, "spin–orbit shift": 0.0, "PBE0-D3(BJ) zero-point energy": -3.5, "heating to 298 K": -1.6}, "PBE0-D3(BJ)_entropy_at_298_K_J_per_mol_K": 166, "ωB97M-V_Gibbs_energy_at_1_bar_kJ_per_mol": {"298 K": -8, "500 K": -44, "700 K": -80}, "D3(BJ)_dispersion's_part_of_PBE0's_value_kJ_per_mol": 16.9}, "the_broken_bond_in_PBE0-D3(BJ)": {"ligand": "py", "distances_Å": {"Zn–N": 2.331}, "bond_order": 0.09, "relaxed_force_constant_N_per_m": 22, "ligand's_intrinsic_charge_e": 0.03, "ligand's_Bader_charge_e": 0.06, "electronic_energy_to_part_the_unrelaxed_fragments_kJ_per_mol": 57, "their_relaxation_afterwards_kJ_per_mol": {"the rest": -12, "the ligand": 0}}, "ceilings_on_the_rate": {"method": "A rough ceiling, as no path was searched: the equilibrium constant, times the rate at which the two products would rejoin if every collision of hard spheres 5 Å across did so, and at most kT/h. A barrier to rejoining, a change of spin or the need to line up makes the real rate lower, perhaps by powers of ten. It's the forward rate alone, in the high-pressure limit, so a small molecule at a reactor's pressure can be far slower, and a surface far faster. The rates aren't checked against measurements, and an error of 10 kJ/mol changes one 8-fold at 300 °C. The methods share their entropies, whose error can be tenfold too, and isn't in the spread.", "200 °C": "In every method it's at the cap that kT/h sets, 10^13.0 per s, so the energies don't limit it.", "300 °C": "In every method it's at the cap that kT/h sets, 10^13.1 per s, so the energies don't limit it.", "400 °C": "In every method it's at the cap that kT/h sets, 10^13.1 per s, so the energies don't limit it."}, "species": [{"species": "ZnEt2(py)", "name": "diethyl(pyridine)zinc", "formula": "C9H15NZn", "spin": "singlet", "starts_relaxed": {"by the learned potential": 48, "by DFT, until clearly higher": 4}, "in_PBE0-D3(BJ)": {"bonds_to_the_centre": [{"ligand": "Et", "count": 2, "distances_Å": {"Zn–C": 1.967}, "bond_order": 0.51, "relaxed_force_constant_N_per_m": 194, "ligand's_intrinsic_charge_e": -0.62}, {"ligand": "py", "count": 1, "distances_Å": {"Zn–N": 2.331}, "bond_order": 0.09, "relaxed_force_constant_N_per_m": 22, "ligand's_intrinsic_charge_e": 0.03}], "angles_degrees": {"C–Zn–C": [161], "C–Zn–N": [100]}, "centre's_charge_e": {"intrinsic": 1.21, "Bader": 0.86}, "dipole_moment_D": 4.87, "highest_filled_level_eV": -5.86, "orbital_gap_eV": 4.31, "zero_point_energy_kJ_per_mol": 575.6, "entropy_at_298_K_J_per_mol_K": 492, "strongest_harmonic_infrared_bands_[cm⁻¹,km/mol]": [[620, 76], [724, 54], [3011, 208], [3069, 125], [3091, 124]], "atoms_Å": "Zn 0.000 0.000 0.000; C -1.185 -1.263 2.387; C -0.437 -0.016 1.917; H -1.385 -1.258 3.465; H -2.152 -1.363 1.887; H -0.632 -2.183 2.173; H -1.031 0.874 2.152; H 0.486 0.103 2.499; C 1.384 1.018 -2.398; C 0.027 0.527 -1.895; H 1.375 1.271 -3.464; H 2.172 0.272 -2.257; H 1.710 1.914 -1.864; H -0.313 -0.317 -2.510; H -0.724 1.308 -2.054; C 2.063 -2.253 1.021; C 2.940 -3.324 1.021; C 3.197 -3.969 -0.177; C 2.571 -3.517 -1.327; C 1.712 -2.435 -1.231; N 1.461 -1.815 -0.081; H 1.825 -1.719 1.934; H 3.406 -3.643 1.944; H 3.876 -4.812 -0.215; H 2.743 -3.989 -2.285; H 1.203 -2.040 -2.103"}}, {"species": "ZnEt2", "name": "diethylzinc (DEZ)", "formula": "C4H10Zn", "spin": "singlet", "starts_relaxed": {"by the learned potential": 32, "by DFT, until clearly higher": 2}, "in_PBE0-D3(BJ)": {"bonds_to_the_centre": [{"ligand": "Et", "count": 2, "distances_Å": {"Zn–C": 1.941}, "bond_order": 0.54, "relaxed_force_constant_N_per_m": 216, "ligand's_intrinsic_charge_e": -0.57}], "angles_degrees": {"C–Zn–C": [179]}, "centre's_charge_e": {"intrinsic": 1.14, "Bader": 0.8}, "dipole_moment_D": 0.19, "highest_filled_level_eV": -6.54, "orbital_gap_eV": 6.18, "zero_point_energy_kJ_per_mol": 337.9, "entropy_at_298_K_J_per_mol_K": 377, "strongest_harmonic_infrared_bands_[cm⁻¹,km/mol]": [[576, 42], [637, 30], [3025, 164], [3084, 71], [3103, 85]], "atoms_Å": "Zn 0.000 0.000 0.000; C -0.057 -0.096 -2.931; C 0.087 0.854 -1.741; H -0.003 0.433 -3.888; H 0.727 -0.857 -2.943; H -1.013 -0.626 -2.916; H -0.689 1.626 -1.784; H 1.038 1.394 -1.808; C -1.222 -1.904 1.866; C -0.102 -0.873 1.731; H -1.123 -2.713 1.138; H -1.236 -2.369 2.857; H -2.208 -1.458 1.711; H -0.213 -0.099 2.498; H 0.866 -1.345 1.932"}}, {"species": "pyridine", "name": "pyridine", "formula": "C5H5N", "smiles": "c1ccncc1", "spin": "singlet"}], "run_times": ["search over shapes, conformers and spins, with the learned potential OrbMol-v2, 3 runs (11 to 26 atoms): 12 to 210 s each on 4 vCPUs (AMD EPYC).", "PBE0-D3(BJ) relaxations and vibrations, in the DFT code (26 atoms): 271 s on 16 vCPUs (AMD EPYC).", "single points in four functionals, with PBE0's charges and bond orders, in the DFT code (26 atoms): 85 s on 16 vCPUs (AMD EPYC).", "PBE0-D3(BJ) relaxations and vibrations, in the DFT code, 2 runs (11 to 15 atoms): 23 to 100 s each on 4 vCPUs (AMD EPYC).", "single points in four functionals, with PBE0's charges and bond orders, in the DFT code, 2 runs (11 to 15 atoms): 44 to 84 s each on 4 vCPUs (AMD EPYC).", "CCSD(T) in a triple-zeta basis, and MP2 in a quadruple-zeta one, in the DFT code (26 atoms): 40 s on one H200.", "CCSD(T) in a triple-zeta basis, and MP2 in a quadruple-zeta one, in the DFT code, 2 runs (11 to 15 atoms): 17 to 62 s each on 16 vCPUs (AMD EPYC).", "PBE0-D3(BJ) single points of the two unrelaxed fragments, in the DFT code (15 atoms): 8 s on 8 vCPUs (AMD EPYC)."]}